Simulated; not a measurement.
{"formula": "Ag5TeSe2", "space_group": "I4/mmm", "property": "optical response and colour of a metal", "method": {"name": "r²SCAN+rVV10", "program": "dft", "known_error": "In our tests on 21 metals, its reflectance near 633 nm missed the measured one by 4 percentage points in the median, but by 19 to 28 in copper, TiN and AuAl₂, and in an earlier test by 38 in VN."}, "notes": ["The spectrum is that of independent particles, without local fields or spin–orbit coupling. The free electrons' damping isn't calculated, but taken as 0.1 eV. The transitions between bands are smeared by 0.1 eV, and their lifetimes, which would smooth peaks and dips, are left out.", "A reflectance is a flat surface's at normal incidence, and the colour is that of its mirror reflection in daylight. They and ε are means over polarisations. The film is free-standing and has that mean ε, and the sunlight is AM1.5G. The sphere is far smaller than the wavelength, and a value for a range is a mean over photon energy. The dip is the lowest clear local minimum from 390 to 750 nm, and its place is only rough.", "r²SCAN+rVV10 puts the filled d bands of Ag too high, so any transitions from them begin too low, in a true metal by some tenths of an eV.", "The lowest plasmon is taken as the first energy at which ε₁ rises through zero with an ε₂ under 2, or under 5 if that zero is sharp. The strongest peak of energy loss can lie far higher. Over 8 eV ε₁ often grazes zero, so the plasmon can be many eV wide, and another zero could have counted. Its energy hasn't been tested against measurement."], "caution": "The crystal's structure or ground state is in some doubt; see the notes after the results.", "structure": {"cell": {"a": 5.098, "c": 12.696}, "sites": [["Ag", "2a", 0, 0, 0], ["Ag", "8g", 0, 0.5, 0.1307], ["Te", "2b", 0, 0, 0.5], ["Se", "4e", 0, 0, 0.2036]], "relaxed_in": "r²SCAN+rVV10", "starting_structure": "a calculated one from the Alexandria database"}, "values": {"unscreened_plasma_energy_of_free_electrons_eV": 2.95, "least_unscreened_plasma_energy_over_polarisations_eV": 2.77, "polarisation_of_plasmon_and_onset": "along c", "lowest_plasmon_eV": 11.17, "interband_onset_eV": null, "reflectance_percent": {"450 nm": 35, "550 nm": 30, "633 nm": 37, "650 nm": 39}, "permittivity_at_633_nm": {"ε1": 3.8, "ε2": 10}, "dip_in_reflectance": {"wavelength_nm": 560, "reflectance_percent": 30}, "interband_ε2": {"0.5 eV": 11, "0.75 eV": 5.2, "1 eV": 4.2, "1.25 eV": 7.7, "1.5 eV": 11, "2 eV": 9.5, "3 eV": 9.3, "5 eV": 9.5}, "colour_CIELAB": {"L*": 63, "a*": 6, "b*": -4, "C*": 7}, "sunlight_absorbed_by_an_opaque_piece_percent": 61, "daylight_through_a_10_nm_film_percent": 46, "width_of_hyperbolic_range_eV": 0.0, "absorption_of_a_small_sphere_in_water_um2_per_um3": {"400 to 700 nm": 13, "700 to 1350 nm": 7.0}, "mean_interband_ε2_from_800_to_2500_nm": 6.9}, "ground_state": {"method": "r²SCAN+rVV10", "program": "dft", "energy_above_hull_meV_per_atom": 80, "magnetic_order": "none"}, "notes_on_the_results": {"notes": ["The free electrons' plasma energy is 2.95 eV (2.8 across c and 3.3 along c). The plasmon is given for light polarised along c, where the crystal conducts best. That polarisation's ε₁ first rises through zero at 1.26 eV, but with an ε₂ of 3.7 that is too damped to count as a plasmon. With such a loss a zero counts only if its width is under a fifth of its energy, and this one's width is 0.31 eV. The lowest zero that is sharp, or has little loss, is the plasmon at 11.17 eV. By axis, the lowest plasmons are: 0.82 eV across c and none under 8 eV (a zero at 1.26 eV is too damped) along c.", "Up to 8 eV, the mean ε₂ of the transitions between bands has local peaks of 13 at 1.7 eV and 11 at 3.6 eV. For light polarised along c, the ε₂ of the transitions between bands is already over 1 at 0.3 eV, the lowest energy that is looked at, so no onset is given. A clear window, in which it stays under 1 just above the plasmon, is looked for only where the plasmon lies under 5 eV.", "At 633 nm, by axis, ε is 3.2 + 12i across c and 5.0 + 7.0i along c. Depending on the polarisation, it reflects 41% across c and 29% along c, a contrast of 12 points.", "Between 0.5 and 5 eV, a small sphere of it in water absorbs with its most prominent peak at 0.77 eV, where its cross-section for each volume is 13 μm² per μm³ and ε is −2.5 + 4.7i for the polarisation that absorbs most. By 5 eV that cross-section has risen further, to 46. The sphere's plasmon needs ε₁ near −3.5 and a small ε₂.", "From 0.82 eV to 1.25 eV, ε₁ is negative for one polarisation and positive for another, and that is the widest of several such stretches. But to count as hyperbolic it has to be larger in size than ε₂ in both, and no such range is 0.05 eV wide. Within that stretch it comes nearest at 0.89 eV, where ε is 3.6 + 3.8i across c and −8.2 + 9.0i along c.", "The remaining notes are on the crystal's structure and ground state.", "The crystal's relaxation began in space group Fmmm with 8 atoms in the primitive cell, and ended within 0.03 Å of the higher symmetry of space group I4/mmm.", "The crystal's strongest bonds, judged by their lengths, formed layers before its relaxation, and now form a three-dimensional network."]}, "run_times": {"this_property": ["r²SCAN+rVV10 single point with independent-particle optics (8 atoms, 392 k-points, 196-point k-mesh for the optics, 120 bands, k·p interpolation between the k-points): 80 s on 4 vCPUs (Intel Xeon)."]}}